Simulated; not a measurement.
{"material": "Cr(110) on Mo₂N(001) (anti-anatase structure)", "family": "metal films on ceramics with which they would react", "design": {"metal": "Cr(110)", "substrate": "Mo2N(001)"}, "interface": "Cr(110) on Mo₂N(001) (anti-anatase structure)", "metal_structure": "bcc", "model": "A clean film on a clean face, at 0 K. It is strained to a common cell with at least six of its atoms to a layer, and never to a smaller one or a multiple of that, even where the two lattices match, so it usually meets the face at many different sites. The work of adhesion is the work to part them, or twice the metal's surface energy if that is less. The contact angle follows from it by the Young–Dupré equation.", "method": "r²SCAN+rVV10 with PAW at 450 eV, in our DFT code. The learned potential PET-MAD searched for the face's reconstruction and the film's placing, and DFT relaxed the lowest that it found, with the ceramic's lower half held and the film's outer layers rigid. There is no dipole correction. Each material's crystal and surface energy, and an insulator's band edges, were calculated once beforehand, and aren't among this design's timed runs.", "check_against_measurements": {"summary": "This method failed its check. On 45 pairs that would react, changes in the work of adhesion were 1.3 J/m² from those of liquid drops, mostly read at second hand, where 0.45 was allowed and predicting none gives 0.94. Under half of the large changes had the right sign. The drops' works were divided by 0.78, for temperature. A real drop lies on the products of its reaction, while this film lies on the unreacted crystal. The angle was not scored, and the height and any barrier are unchecked.", "properties": {}}, "warnings": ["This method makes chromium far too magnetic, with 2.4 to 2.8 μB inside test films and a lattice constant of 2.945 Å in our DFT code, and 2.7 μB and 2.950 Å for the crystal in VASP, against a measured 0.62 μB and 2.884 Å (as quoted by Harris-Lee et al. 2021, arXiv:2103.02532). Held nonmagnetic, in cells of other strains, its surface energy was a quarter higher, and its work to part about 0.1 J/m² higher on three oxides and 1.0 higher on one nitride. So its values needn't be real chromium's.", "The pair was screened for reactions by a potential with no spin, which can miss this metal's."], "work_of_adhesion_J_per_m2": 3.73, "work_to_part_J_per_m2": 3.73, "work_to_part_before_sides_relax_J_per_m2": 4.08, "work_to_part_by_PET_MAD_J_per_m2": 4.29, "given_back_as_sides_relax_J_per_m2": {"film": 0.08, "ceramic": 0.27}, "contact_angle_degrees": 79, "metal_surface_energy_J_per_m2": 3.13, "ceramic_surface_energy_mean_of_both_faces_J_per_m2": 2.3, "first_layer_above_highest_ceramic_atom_angstrom": 1.95, "first_layer_to_nearest_ceramic_atom": {"Cr–Mo": {"least_angstrom": 2.53, "mean_angstrom": 2.66, "film_atoms": 12, "film_atoms_near_the_least": 12, "near_means_within_angstrom": 0.35}, "Cr–N": {"least_angstrom": 2.23, "mean_angstrom": 2.71, "film_atoms": 12, "film_atoms_near_the_least": 6, "near_means_within_angstrom": 0.35}}, "in_the_top_angstrom_of_a_cell_of_the_bare_face": "1 N and 2 Mo", "area_angstrom2": 72.2, "film_principal_strains": [0.0199, -0.0385], "angle_as_laid_between_film_shortest_in_plane_bond_and_face_shortest_repeat_degrees": 8.1, "k_mesh": [4, 2, 1], "crystals": ["Mo₂N is indexed in I41/amd, with a = 4.248 Å, c = 7.903 Å, as DFT relaxed it. It started from the Crystallography Open Database's entry 1541975, which PET-MAD relaxed first."], "structure_relaxed_by_PET_MAD": {"cell_angstrom": [[4.248, 4.248, 0.0], [-8.495, 8.495, 0.0], [0.0, 0.0, 29.364]], "elements": ["Mo", "Mo", "Mo", "Mo", "N", "N", "N", "N", "Mo", "Mo", "Mo", "Mo", "Mo", "Mo", "Mo", "Mo", "N", "N", "N", "N", "Mo", "Mo", "Mo", "Mo", "Mo", "Mo", "Mo", "Mo", "N", "N", "N", "N", "Mo", "Mo", "Mo", "Mo", "Mo", "Mo", "Mo", "Mo", "N", "N", "N", "N", "Mo", "Mo", "Mo", "Mo", "Mo", "Mo", "Mo", "Mo", "N", "N", "N", "N", "Mo", "Mo", "Mo", "Mo", "Mo", "Mo", "Mo", "Mo", "N", "N", "N", "N", "Mo", "Mo", "Mo", "Mo", "Cr", "Cr", "Cr", "Cr", "Cr", "Cr", "Cr", "Cr", "Cr", "Cr", "Cr", "Cr", "Cr", "Cr", "Cr", "Cr", "Cr", "Cr", "Cr", "Cr", "Cr", "Cr", "Cr", "Cr", "Cr", "Cr", "Cr", "Cr", "Cr", "Cr", "Cr", "Cr", "Cr", "Cr", "Cr", "Cr", "Cr", "Cr", "Cr", "Cr", "Cr", "Cr", "Cr", "Cr", "Cr", "Cr", "Cr", "Cr"], "positions_angstrom": [[-4.236, 4.249, 5.77], [-4.236, 8.496, 5.77], [-8.483, 8.496, 5.77], [0.012, 4.249, 5.77], [-4.248, 6.371, 5.5], [-4.248, 10.618, 5.5], [-0.001, 2.123, 5.5], [-0.001, 6.371, 5.5], [-2.124, 6.373, 5.861], [-6.372, 6.373, 5.861], [2.124, 2.125, 5.861], [-2.124, 2.125, 5.861], [-2.12, 4.246, 7.546], [-2.12, 8.494, 7.546], [-6.368, 8.494, 7.546], [2.127, 4.246, 7.546], [-0.001, 8.495, 7.765], [-4.248, 8.495, 7.765], [4.247, 4.247, 7.765], [-0.001, 4.247, 7.765], [-4.254, 6.371, 7.66], [-4.254, 10.619, 7.66], [-0.006, 2.124, 7.66], [-0.006, 6.371, 7.66], [-2.124, 6.372, 9.612], [-6.372, 6.372, 9.612], [2.124, 2.124, 9.612], [-2.124, 2.124, 9.612], [-2.124, 4.248, 9.722], [-2.124, 8.496, 9.722], [-6.372, 8.496, 9.722], [2.124, 4.248, 9.722], [-4.248, 4.248, 9.832], [-4.248, 8.496, 9.832], [0.0, 0.0, 9.832], [-0.0, 4.248, 9.832], [-4.247, 6.34, 11.48], [-4.249, 10.651, 11.484], [0.001, 2.09, 11.484], [-0.002, 6.408, 11.485], [-2.127, 6.356, 11.7], [-6.377, 6.354, 11.672], [2.119, 2.105, 11.7], [-2.13, 2.106, 11.695], [-2.171, 4.237, 11.812], [-2.093, 8.481, 11.823], [-6.411, 8.488, 11.821], [2.16, 4.235, 11.815], [-0.021, 8.471, 13.587], [-4.247, 8.487, 13.813], [4.262, 4.257, 13.59], [-0.008, 4.238, 13.807], [-4.25, 6.378, 13.54], [-4.258, 10.587, 13.548], [-0.006, 2.131, 13.553], [-0.013, 6.337, 13.554], [-2.167, 6.324, 13.831], [-6.372, 6.371, 13.776], [2.158, 2.163, 13.83], [-2.134, 2.111, 13.831], [-2.22, 4.118, 15.605], [-2.141, 8.337, 15.695], [-6.357, 8.652, 15.696], [2.197, 4.339, 15.587], [-4.257, 4.252, 15.707], [-4.261, 8.506, 16.029], [-8.514, 8.495, 15.707], [-0.019, 4.244, 16.033], [-4.467, 6.329, 15.639], [-4.009, 10.672, 15.65], [0.123, 2.184, 15.674], [-0.136, 6.297, 15.677], [0.403, 8.94, 17.742], [3.237, 6.148, 17.924], [-2.376, 11.773, 17.902], [2.572, 11.111, 17.88], [5.388, 8.244, 17.773], [-0.304, 13.901, 17.816], [0.254, 11.618, 17.813], [3.062, 8.792, 17.781], [5.877, 5.909, 17.883], [-1.93, 9.496, 17.895], [0.965, 6.644, 17.932], [3.789, 3.844, 17.74], [-0.878, 10.452, 19.796], [1.917, 7.664, 19.801], [4.775, 4.809, 19.799], [1.221, 12.603, 19.816], [4.073, 9.755, 19.804], [6.892, 6.94, 19.77], [1.551, 10.084, 19.771], [4.374, 7.268, 19.8], [-1.276, 12.908, 19.818], [-0.582, 7.965, 19.798], [2.282, 5.115, 19.797], [-3.425, 10.814, 19.796], [0.502, 9.04, 21.782], [3.334, 6.209, 21.782], [-2.33, 11.872, 21.782], [2.626, 11.164, 21.782], [5.457, 8.332, 21.782], [-0.206, 13.996, 21.782], [0.148, 11.518, 21.782], [2.98, 8.686, 21.782], [5.811, 5.855, 21.782], [-1.976, 9.394, 21.782], [0.856, 6.563, 21.782], [3.688, 3.731, 21.782], [-0.914, 10.456, 23.864], [1.918, 7.624, 23.864], [4.749, 4.793, 23.864], [1.21, 12.58, 23.864], [4.042, 9.748, 23.864], [6.873, 6.916, 23.864], [1.564, 10.102, 23.864], [4.396, 7.271, 23.864], [-1.268, 12.934, 23.864], [-0.56, 7.978, 23.864], [2.272, 5.147, 23.864], [-3.392, 10.81, 23.864]]}, "structure_relaxed_by_DFT": {"cell_angstrom": [[4.248, 4.248, 0.0], [-8.495, 8.495, 0.0], [0.0, 0.0, 29.364]], "elements": ["Mo", "Mo", "Mo", "Mo", "N", "N", "N", "N", "Mo", "Mo", "Mo", "Mo", "Mo", "Mo", "Mo", "Mo", "N", "N", "N", "N", "Mo", "Mo", "Mo", "Mo", "Mo", "Mo", "Mo", "Mo", "N", "N", "N", "N", "Mo", "Mo", "Mo", "Mo", "Mo", "Mo", "Mo", "Mo", "N", "N", "N", "N", "Mo", "Mo", "Mo", "Mo", "Mo", "Mo", "Mo", "Mo", "N", "N", "N", "N", "Mo", "Mo", "Mo", "Mo", "Mo", "Mo", "Mo", "Mo", "N", "N", "N", "N", "Mo", "Mo", "Mo", "Mo", "Cr", "Cr", "Cr", "Cr", "Cr", "Cr", "Cr", "Cr", "Cr", "Cr", "Cr", "Cr", "Cr", "Cr", "Cr", "Cr", "Cr", "Cr", "Cr", "Cr", "Cr", "Cr", "Cr", "Cr", "Cr", "Cr", "Cr", "Cr", "Cr", "Cr", "Cr", "Cr", "Cr", "Cr", "Cr", "Cr", "Cr", "Cr", "Cr", "Cr", "Cr", "Cr", "Cr", "Cr", "Cr", "Cr", "Cr", "Cr"], "positions_angstrom": [[-4.236, 4.249, 5.77], [-4.236, 8.496, 5.77], [-8.483, 8.496, 5.77], [0.012, 4.249, 5.77], [-4.248, 6.371, 5.5], [-4.248, 10.618, 5.5], [-0.001, 2.123, 5.5], [-0.001, 6.371, 5.5], [-2.124, 6.373, 5.861], [-6.372, 6.373, 5.861], [2.124, 2.125, 5.861], [-2.124, 2.125, 5.861], [-2.12, 4.246, 7.546], [-2.12, 8.494, 7.546], [-6.368, 8.494, 7.546], [2.127, 4.246, 7.546], [-0.001, 8.495, 7.765], [-4.248, 8.495, 7.765], [4.247, 4.247, 7.765], [-0.001, 4.247, 7.765], [-4.254, 6.371, 7.66], [-4.254, 10.619, 7.66], [-0.006, 2.124, 7.66], [-0.006, 6.371, 7.66], [-2.124, 6.372, 9.612], [-6.372, 6.372, 9.612], [2.124, 2.124, 9.612], [-2.124, 2.124, 9.612], [-2.124, 4.248, 9.722], [-2.124, 8.496, 9.722], [-6.372, 8.496, 9.722], [2.124, 4.248, 9.722], [-4.248, 4.248, 9.832], [-4.248, 8.496, 9.832], [0.0, 0.0, 9.832], [0.0, 4.248, 9.832], [-4.247, 6.361, 11.484], [-4.25, 10.63, 11.485], [-0.0, 2.1, 11.495], [-0.003, 6.396, 11.496], [-2.126, 6.375, 11.725], [-6.373, 6.372, 11.702], [2.124, 2.121, 11.724], [-2.125, 2.124, 11.71], [-2.147, 4.253, 11.81], [-2.11, 8.495, 11.806], [-6.388, 8.496, 11.805], [2.143, 4.242, 11.811], [-0.002, 8.508, 13.612], [-4.25, 8.496, 13.79], [4.246, 4.237, 13.614], [-0.004, 4.248, 13.759], [-4.243, 6.399, 13.549], [-4.255, 10.593, 13.553], [0.001, 2.133, 13.563], [-0.006, 6.364, 13.567], [-2.156, 6.342, 13.864], [-6.371, 6.372, 13.809], [2.152, 2.153, 13.862], [-2.127, 2.123, 13.834], [-2.216, 4.153, 15.588], [-2.137, 8.361, 15.635], [-6.36, 8.638, 15.64], [2.206, 4.334, 15.578], [-4.248, 4.218, 15.726], [-4.251, 8.5, 16.016], [-8.505, 8.53, 15.728], [-0.007, 4.246, 16.015], [-4.452, 6.29, 15.657], [-4.039, 10.71, 15.661], [0.113, 2.225, 15.682], [-0.116, 6.268, 15.689], [0.492, 9.019, 17.886], [3.286, 6.197, 18.057], [-2.313, 11.806, 18.023], [2.662, 11.184, 17.993], [5.417, 8.287, 17.903], [-0.261, 13.91, 17.914], [0.233, 11.599, 17.914], [3.052, 8.738, 17.911], [5.808, 5.833, 17.993], [-1.964, 9.456, 18.019], [0.933, 6.58, 18.064], [3.731, 3.751, 17.883], [-0.879, 10.457, 20.062], [1.936, 7.649, 20.074], [4.762, 4.782, 20.062], [1.223, 12.588, 20.068], [4.062, 9.746, 20.07], [6.893, 6.919, 20.024], [1.574, 10.1, 20.026], [4.406, 7.273, 20.068], [-1.251, 12.924, 20.069], [-0.543, 7.989, 20.064], [2.286, 5.122, 20.072], [-3.396, 10.808, 20.062], [0.517, 9.04, 22.165], [3.349, 6.208, 22.165], [-2.315, 11.872, 22.165], [2.641, 11.164, 22.165], [5.473, 8.332, 22.165], [-0.191, 13.996, 22.165], [0.163, 11.518, 22.165], [2.995, 8.686, 22.165], [5.827, 5.855, 22.165], [-1.961, 9.394, 22.165], [0.871, 6.562, 22.165], [3.703, 3.731, 22.165], [-0.899, 10.456, 24.248], [1.933, 7.624, 24.248], [4.765, 4.793, 24.248], [1.225, 12.58, 24.248], [4.057, 9.748, 24.248], [6.888, 6.916, 24.248], [1.579, 10.102, 24.248], [4.411, 7.27, 24.248], [-1.253, 12.934, 24.248], [-0.545, 7.978, 24.248], [2.287, 5.147, 24.248], [-3.377, 10.81, 24.248]]}, "notes_on_the_results": {"warnings": ["By PET-MAD's energies of known phases, these two would react, by 0.05 eV an atom. This is their contact before any new phase has grown."]}, "run_times": ["search of a film's placings with PET-MAD (120 atoms): 105 s on 16 vCPUs (AMD EPYC).", "r²SCAN+rVV10 relaxation of a slab in our DFT code (120 atoms): 692 s on 60 vCPUs (Intel Xeon).", "r²SCAN+rVV10 relaxation of a slab in our DFT code, 5 runs (48 to 72 atoms): 123 to 1,960 s each on 16 vCPUs (AMD EPYC, Intel Xeon)."]}